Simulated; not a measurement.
{"formula": "Cs6CaF8", "space_group": "R-3", "property": "refractive index and optical absorption", "method": {"name": "r²SCAN by independent particles, moved to HSE06's gap, without excitons, local fields, phonons or spin–orbit coupling", "program": "dft", "known_error": "In our tests on 54 crystals with direct gaps over 1.2 eV, it missed the refractive index measured below the gap by 3% on average, while Abbe numbers were about a quarter too high, and absorption near the edge was often only half the measured."}, "notes": ["The onsets rest on HSE06's gap, which is too narrow in such halides, and leave out excitons, which lower a real edge and so take back part of that error. In our tests on five, that gap lay from 1.5 eV under the measured edge of absorption to 0.3 above it.", "The remaining notes are on the crystal's structure and ground state.", "The gap of a halide in r²SCAN is typically 25 to 35% too narrow, by our tests."], "values": {"refractive_index_at_long_wavelengths": 1.53, "electronic_permittivity": 2.33, "refractive_index_at_589_nm": 1.54, "refractive_index_at_589_nm_by_polarisation": {"across c": 1.53, "along c": 1.54}, "birefringence_at_long_wavelengths": 0.004, "birefringence_at_589_nm": 0.005, "abbe_number": 75, "onset_of_direct_absorption_at_1_per_μm_eV": 7.49, "onset_above_band_gap_eV": 0.16, "onset_of_direct_absorption_at_10_per_μm_eV": 7.89, "direct_absorption_at_589_nm_per_μm": 0, "efficiency_of_an_ideal_solar_cell_0.5_μm_thick_by_direct_absorption_percent": 0.0}, "structure": {"cell": {"a": 8.475, "c": 17.484}, "sites": [["Cs", "18f", 0.0229, 0.4089, 0.9123], ["Ca", "3a", 0, 0, 0], ["F", "6c", 0, 0, 0.3424], ["F", "18f", 0.0104, 0.2269, 0.074]], "relaxed_in": "r²SCAN", "starting_structure": "a calculated one from the Alexandria database"}, "ground_state": {"method": "r²SCAN", "program": "dft", "energy_above_hull_meV_per_atom": 53, "magnetic_order": "none"}, "notes_on_the_results": {"notes": ["Every transition is moved up by 1.15 eV, which makes the least direct gap 7.34 eV, as in HSE06. That is also its band gap, to within 0.02 eV.", "The transition across r²SCAN's least direct gap, at Γ, is forbidden or nearly so: its Kane energy 2|p|²/m is under 0.01 eV. The first transition at that point whose mean Kane energy is 1 eV or more lies 0.12 eV higher.", "Some polarisation reaches 1 per μm at 7.47 eV, and at 7.62 eV all of them do, a spread of 0.15 eV. By axis, it is first reached at 7.47 eV across c and 7.62 eV along c.", "Up to 14 eV, the mean ε₂, smoothed by 0.1 eV, has peaks of 0.52 at 8.0 eV, 0.56 at 8.7 eV, 2.1 at 10.3 eV and 4.1 at 13.8 eV."]}, "run_times": {"this_property": ["HSE06 single point with band energies (15 atoms, 3×3×3 k-mesh, bands at 3 k-points): 9 s on 16 vCPUs (AMD EPYC).", "r²SCAN single point with independent-particle optics (15 atoms, 50 k-points, 137 bands, k·p interpolation between the k-points): 71 s on 4 vCPUs (Intel Xeon).", "r²SCAN single point with independent-particle optics (15 atoms, 50 k-points, 1 k-point for the optics, 48 empty bands): 29 s on 4 vCPUs (Intel Xeon).", "Together these used 9.1 vCPU-minutes."]}}